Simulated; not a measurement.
{"defect": "a vacancy of O", "passivant": "F", "place": "0.0 Å into the amorphous Al₂O₃ from interface 1, orthorhombic Hf₀.₅Zr₀.₅O₂(100) under amorphous Al₂O₃", "stack": "orthorhombic Hf₀.₅Zr₀.₅O₂(100) on amorphous Al₂O₃", "series": ["the passivants of one O vacancy (at O149, a vacancy of O) in a stack of orthorhombic Hf₀.₅Zr₀.₅O₂(100) on amorphous Al₂O₃, by the passivant"], "model": "The clean cell has 285 atoms and is 11.3 × 11.3 Å in the plane. It repeats 13 Å of orthorhombic Hf₀.₅Zr₀.₅O₂ and 11 Å of amorphous Al₂O₃, with no vacuum. The periodic stack has 13 Å of orthorhombic Hf₀.₅Zr₀.₅O₂(100), at its own lattice, and 11 Å of amorphous Al₂O₃, with two abrupt interfaces and no hydrogen. The crystal's longest axis is normal to the interfaces, so it is polarised along them, and not across them. The glass was melted and quenched between the crystal's faces, with springs to keep the crystal whole, on the learned potential NEP89, and then annealed on the learned potential PET-MAD, while a restraint kept the layers from polarising along the normal. This one was chosen from 8 that r²SCAN relaxed, by their energies, gaps, built-in fields and odd coordinations. It was made with Hf, of which Zr then replaced half, in an ordered pattern. r²SCAN aged it by keeping whichever of 322 local disturbances lowered it, and relaxed its atoms and its period. The disorder of so small a cell leaves a built-in field of about 0.3 V/nm in the orthorhombic Hf₀.₅Zr₀.₅O₂, in r²SCAN. It is one model of many possible local structures.", "method": "Plane-wave PAW DFT in our DFT code, with waves that fade out about a cutoff of 510 eV and end at 561, the one k-point (¼, ¼, ¼) and 0.01 eV of Gaussian smearing. The meta-GGA r²SCAN and the screened hybrid HSE06 each relaxed all the atoms, at a fixed lattice. The learned potential PET-MAD, which knows no charge, relaxed 48 starts of the bare defect and 44 with the passivant, and proposed their forms. Rough neutral single points, and then the relaxed states' orbitals, suggested which charges could be stable with the Fermi level between about 0.0 and 5.8 eV on HSE06's scale below. No charge past ±4 was tried, nor past ±2 in a cell that differs from the clean one only by an O atom or an added H. r²SCAN relaxed the likeliest forms, and any that were built by rule, with the charge +2, +1, 0, −1 or −2 when bare and +1, 0, −1, −2 or −3 with the passivant. In each charge that the bare defect or the passivated one held, it also relaxed any new form among the lowest two that another learned potential found from those forms and 32 or more distortions. For the bare and the passivated defect that search had two rounds, whose starts and forms are counted together, repeats included. The second had more and other distortions, and handed up to twice as many forms to r²SCAN. HSE06 relaxed the lowest of them, and further starts. Each charge's lowest state was then solved again with a free spin and a search for lower electronic states. A charge counts only if it stays at the defect, and its periodic images are removed by this study's own solution of Komsa and Pasquarello's model for layered dielectrics. The single points are only of the charges that HSE06 holds. So small a cell can't show a shallow level. A layer's band edges are calculated apart, in the same functional on a k-mesh, and lined up by the potential at its inner atoms. They are the bulk material's, and lack a thin layer's confinement, though a monolayer's are those of the lone sheet. A crystal's have r²SCAN's shift from spin–orbit coupling, which nothing else has, and a glass's lie in the tails of its bands. No energy has vibrations or temperature.", "known_errors": "Against 10 measured activation energies of H₂'s reaction with dangling bonds and of the H's loss, with zero-point terms, HSE06 was 0.35 eV off on average (16% of their size). That missed our marks, but beat predicting no change between like cases. The others' mean misses were: HISS 0.36 eV (17%), r²SCAN 0.39 eV (18%). At the Si and Ge of a channel, its barriers counted from H₂ in the gas were on average 0.33 eV too low (21%), and its energies to free an H atom 0.48 eV too high (18%). Some of the measured barriers count from H₂ dissolved in the oxide, which could move that first error by 0.1 eV (6%) either way. Those are all in Si, SiGe, SiC or SiO₂, and no other material's, passivant's or step's energy was checked. r²SCAN's anharmonic X–H stretches were on average 2.6% from 12 measured ones, some of them on free surfaces. That failed our check, as it did no better between like cases than predicting no change. Against 10 measured levels of dangling bonds at Si and SiC under SiO₂, HSE06 was 0.58 eV off on average (28% of the gap). That failed our check, as it did no better between like cases than predicting no change. On Si its +1/0 levels were on average 0.31 eV too low (28%), and its 0/−1 levels 0.13 eV too high (12%). On SiC those of a C adatom over a second-layer C, which may not be the measured centre, were 2.01 eV too high (62%). Against 46 measured levels of main-group defects in bulk crystals, placed in the middle of such stacks' channels, HSE06 gave a value for 43, and was 0.13 eV off on average (7% of the gap). That missed our marks, but beat predicting no change between like cases. Against 24 measured levels of transition metals placed likewise, HSE06 was 0.18 eV off on average (13% of the gap). That passed our check. Against 9 measured levels in insulators, which are less surely assigned, HSE06 gave a value for 7, and was 0.54 eV off on average (8% of the insulator's calculated gap), mostly too low. That missed our marks, but beat predicting no change between like cases. Against 36 measured valence offsets at insulators, HSE06 was 0.73 eV off on average (36% of their size), mostly too low. That missed our marks, but beat predicting no change between like cases. HSE06's isotropic hyperfine couplings were a median of 22% from 9 measured ones. That missed our marks, but beat predicting no change between like cases. A 4×4 k-mesh moved r²SCAN's formation energies of seven defects by up to 0.03 eV (about 1%) in a stack on Si that is 12 Å wide, and a Si vacancy's by 0.18 eV (about 5%) in one of 11 Å. The search for forms had one round unless the method says two, and it can miss a lower one, above all in a glass. After one round, a harder search put some charge over 0.1 eV lower in r²SCAN in 18 of 70 random defects, by 0.55 eV on average (19% of those formation energies) and up to 1.3. After two, a third round did so in 8 of 50 others, by 0.47 eV on average (23% of those formation energies) and up to 1.0. A state with fewer than two unpaired electrons had our DFT code's light search for lower electronic states, and its standard one lowered none of 180 such states. In 139 defects, VASP's r²SCAN levels on the same structures differed by 0.02 eV on average (0.8% of the first layer's HSE06 gap). In 73 cases drawn at random, a wider search from another seed found a passivated form over 0.1 eV lower in r²SCAN for 21, by up to 3.44 eV (74% of its binding energy). In 69 cases, VASP's r²SCAN binding energy on the same structures differed by 0.03 eV on average (0.5%).", "notes": ["The lone interstitial: In HSE06's charge −1 it brings the new bonds Zr23–F286, Hf28–F286, Zr32–F286 and Hf38–O60. Charge +1 is lower in part of the gap, with holes in a new bond between two of the stack's anions beside the F.", "In HSE06 the valence band of amorphous Al₂O₃ reaches into the gap of orthorhombic Hf₀.₅Zr₀.₅O₂, to 0.33 eV, so a level or a Fermi level under that lies in that band.", "Bare: In r²SCAN the search found a lower electronic state for charge −2, whose energy is given without a relaxation of its own.", "Bare: No vacancy was annealed. An ionic glass can close up around an ionised one, so charge +2 may reach lower forms, which would raise its levels. In two bulk cells of amorphous IGZO, anneals gained 0.5 to 0.9 eV, though much of that may have been the glass's own ageing.", "Bare: A level within about 1 eV of an edge of amorphous Al₂O₃ may be that of a carrier which the glass traps by itself, beside the defect.", "Bare: At a level outside the gap of orthorhombic Hf₀.₅Zr₀.₅O₂, one of the two charges would in time give its carrier to those bands. It stays at the defect here, since this thin cell's gap is wider or its own atoms hold it.", "With the passivant: A level within about 1 eV of an edge of amorphous Al₂O₃ may be that of a carrier which the glass traps by itself, beside the defect."], "conventions": "Edges, levels and orbitals count from each functional's own valence edge of orthorhombic Hf₀.₅Zr₀.₅O₂, where that layer comes nearest to the bare defect, though a lone interstitial inside that layer counts from the edge at its own place. A built-in field makes that edge vary with depth, which moves any energy that changes the charge. A binding energy is what it takes to remove the passivant, and a reaction energy is negative where passivation gives energy off. An energy at an edge or at mid-gap has the Fermi level there in orthorhombic Hf₀.₅Zr₀.₅O₂, and each defect in its lowest held charge. Atoms keep their numbers in the clean stack, added ones follow those, and z runs across the layers. Each near atom is at its periodic image nearest the defect, so a bond may cross the cell's edge. An IAO charge is an atom's charge in our DFT code's intrinsic atomic orbitals.", "band_edges_eV": {"HSE06": {"orthorhombic Hf₀.₅Zr₀.₅O₂": {"valence": 0.0, "conduction": 5.57}, "amorphous Al₂O₃": {"valence": 0.33, "conduction": 5.77}}, "HISS": {"orthorhombic Hf₀.₅Zr₀.₅O₂": {"valence": 0.0, "conduction": 6.44}, "amorphous Al₂O₃": {"valence": 0.33, "conduction": 6.84}}, "TASK": {"orthorhombic Hf₀.₅Zr₀.₅O₂": {"valence": 0.0, "conduction": 5.2}, "amorphous Al₂O₃": {"valence": 0.44, "conduction": 6.56}}, "r²SCAN": {"orthorhombic Hf₀.₅Zr₀.₅O₂": {"valence": 0.0, "conduction": 4.45}, "amorphous Al₂O₃": {"valence": 0.42, "conduction": 4.79}}, "G₀W₀ from HSE06, in the bulk crystal, on HSE06's scale, with no like correction to the defect's levels": {"known_error": "G₀W₀'s edges aren't shown to be better than the hybrids'. It has no vertex terms or vibrations, its gap of Si is 1.41 eV, or 26% over the 1.12 measured at room temperature, and a start from r²SCAN made seven crystals' gaps 6 to 15% narrower.", "orthorhombic Hf₀.₅Zr₀.₅O₂": {"valence": -0.77, "conduction": 5.62}}}, "binding_energy_eV": {"against a free F atom": {"with both in charge +1": {"HSE06": 6.58, "HISS": 6.82, "r²SCAN": 6.88}, "with both in charge 0": {"HSE06": 5.77, "HISS": 6.01, "r²SCAN": 6.16}, "with both in charge −1": {"HSE06": 5.8, "HISS": 6.04, "r²SCAN": 6.16}, "at the valence edge": {"HSE06": 2.35, "HISS": 1.94, "r²SCAN": 3.47}, "at mid-gap": {"HSE06": 5.13, "HISS": 5.16, "r²SCAN": 5.69}, "at the conduction edge": {"HSE06": 5.8, "HISS": 6.04, "r²SCAN": 6.16}}, "against interstitial F, as found at one place 6.0 Å into the orthorhombic Hf₀.₅Zr₀.₅O₂": {"at the valence edge, with that as the fluoride ion": {"HSE06": 3.09, "r²SCAN": 3.06}, "at mid-gap, with that as the fluoride ion": {"HSE06": 3.09, "r²SCAN": 3.06}, "at the conduction edge, with that as the fluoride ion": {"HSE06": 0.97, "r²SCAN": 1.3}, "at the valence edge, with that in its lowest charge, which in HSE06 is +1": {"HSE06": -0.59, "r²SCAN": 1.07}}}, "reaction_energy_at_mid-gap_eV": {"exchanging atoms with F₂ molecules": {"HSE06": -4.36, "HISS": -4.51, "r²SCAN": -4.84}, "from HF, giving off 1/2 H₂": {"HSE06": -1.45, "HISS": -1.47, "r²SCAN": -2.02}}, "effect on the gap of orthorhombic Hf₀.₅Zr₀.₅O₂": {"bare, it has a deep level in the gap; with the passivant, it has a deep level in the gap": ["HSE06", "HISS", "TASK"], "bare, it has a deep level in the gap; with the passivant, it has the charge +1 across the gap, as a fixed charge or an ionised donor": ["r²SCAN"]}, "lowest_held_charges_as_the_Fermi_level_rises_through_that_gap": {"bare": {"HSE06": ["+2", "+1", "0", "−1"], "HISS": ["+2", "+1", "0", "−1"], "TASK": ["+2", "+1", "0", "−1"], "r²SCAN": ["+2", "+1", "0"]}, "passivated": {"HSE06": ["+1", "−1"], "HISS": ["+1", "−1"], "TASK": ["+1", "0", "−1"], "r²SCAN": ["+1"]}}, "charge_transition_levels_eV": {"bare": {"+2/+1": {"HSE06": 4.23, "HISS": 4.88, "TASK": 3.91, "r²SCAN": 3.41}, "+1/0": {"HSE06": 4.49, "HISS": 5.24, "TASK": 4.13, "r²SCAN": 3.74}, "0/−1": {"HSE06": 5.29, "HISS": 6.0, "TASK": 4.94, "r²SCAN": 4.5}, "−1/−2": {"HSE06": 5.73, "HISS": 6.57, "TASK": 5.23, "r²SCAN": 4.91}}, "passivated": {"+1/0, which are never the lowest together in HSE06": {"HSE06": 5.3, "HISS": 6.05, "TASK": 4.83, "r²SCAN": 4.46}, "+1/−1": {"HSE06": 5.28, "HISS": 6.01, "TASK": 4.94, "r²SCAN": 4.47}, "0/−1, which are never the lowest together in HSE06": {"HSE06": 5.27, "HISS": 5.98, "TASK": 5.05, "r²SCAN": 4.49}}}, "agreement_of_the_functionals": {"spread_of_the_binding_energy_at_mid-gap": "0.56 eV, or 11% of HSE06's binding energy", "all_give_the_reaction_with_the_elements_one_sign": true}, "bare_at_mid-gap_in_HSE06": [{"charge": "+2", "net_spin_moment_mu_B": 0, "atoms": [{"atom": "Al161", "bonds_angstrom": {"O238": 1.749, "O141": 1.793, "O271": 1.794, "O211": 1.832}, "bond_angles_degrees": [85.4, 101.5, 101.8, 106.0, 114.9, 135.3], "iao_charge": 1.34, "iao_charge_in_the_clean_stack": 1.31}, {"atom": "Hf49", "bonds_angstrom": {"O125": 2.008, "O115": 2.057, "O141": 2.07, "O139": 2.171, "O107": 2.19, "O265": 2.217}, "iao_charge": 1.65, "iao_charge_in_the_clean_stack": 1.6}, {"atom": "Al180", "bonds_angstrom": {"O253": 1.79, "O211": 1.809, "O265": 1.845, "O237": 1.845, "O137": 1.86}, "iao_charge": 1.23, "iao_charge_in_the_clean_stack": 1.2}, {"atom": "Zr42", "bonds_angstrom": {"O131": 2.012, "O130": 2.015, "O94": 2.076, "O114": 2.13, "O227": 2.14, "O107": 2.241}, "iao_charge": 1.6, "iao_charge_in_the_clean_stack": 1.64}, {"atom": "Hf48", "bonds_angstrom": {"O128": 1.951, "O145": 2.021, "O114": 2.056, "O138": 2.125, "O260": 2.356, "O108": 2.475}, "iao_charge": 1.67, "iao_charge_in_the_clean_stack": 1.69}, {"atom": "O131", "bonds_angstrom": {"Al157": 1.752, "Zr42": 2.012}, "bond_angles_degrees": [125.8], "iao_charge": -0.85, "iao_charge_in_the_clean_stack": -0.84}], "distances_across_the_defect_angstrom": {"Al161–Al180": 3.05, "Al161–Hf49": 3.31, "Hf49–Zr42": 3.59, "Hf49–Al180": 3.68, "Al180–Zr42": 4.07, "Al161–Zr42": 4.46}, "new_bonds_angstrom": {"Al153–O255": 2.24}, "broken_bonds_angstrom": {"Hf48–O131": 3.66}, "largest_move_of_a_host_atom_angstrom": {"within 5 Å": 1.45, "beyond": 0.22}, "localised_orbitals": [{"eV": 5.28, "spin": "both", "filling": 0.0, "share_on_the_near_atoms": 0.4, "largest_shares": {"Hf49": 0.18, "Zr44": 0.12, "Zr42": 0.07, "Zr33": 0.06}}], "included_correction_for_periodic_images_eV": 0.2}], "passivated_in_HSE06": [{"charge": "+1", "net_spin_moment_mu_B": 0, "atoms": [{"atom": "F286", "bonds_angstrom": {"Hf49": 2.156, "Zr42": 2.257}, "bond_angles_degrees": [108.8], "iao_charge": -0.48}], "new_bonds_angstrom": {"Zr42–F286": 2.26, "Hf49–F286": 2.16, "Al153–O255": 2.19}, "largest_move_of_a_host_atom_angstrom": {"within 5 Å": 0.25, "beyond": 0.19}, "included_correction_for_periodic_images_eV": 0.06, "near_atoms_angstrom": {"F286": [-0.4, -0.29, -0.8], "Al157": [0.77, 1.58, 1.06], "Al161": [-1.54, -0.21, 1.41], "O131": [0.47, 2.08, -0.6], "O211": [-0.39, -1.57, 1.68], "O271": [-0.62, 1.2, 2.02], "Al180": [0.01, -2.46, 0.15], "O253": [1.69, -1.8, 0.01], "Zr42": [0.98, 0.82, -2.19], "O283": [2.1, 0.45, 1.45], "O141": [-2.67, 0.29, 0.12], "Hf49": [-2.31, -0.54, -1.76], "O265": [-1.76, -2.36, -0.39], "Al200": [3.01, -0.58, 0.27], "O227": [2.83, 0.61, -1.1], "O130": [1.15, -1.17, -2.79], "O107": [-0.87, 0.27, -3.3]}}, {"charge": "0", "net_spin_moment_mu_B": 1, "atoms": [{"atom": "F286", "bonds_angstrom": {"Al161": 1.949, "Al157": 1.956, "Zr42": 2.417}, "bond_angles_degrees": [90.3, 93.0, 151.9], "iao_charge": -0.49}, {"atom": "Zr42", "bonds_angstrom": {"O130": 2.099, "O131": 2.11, "O94": 2.139, "O114": 2.2, "O227": 2.259, "O107": 2.266, "F286": 2.417}, "iao_charge": 1.43, "iao_charge_in_the_clean_stack": 1.64}, {"atom": "Hf49", "bonds_angstrom": {"O125": 2.013, "O115": 2.045, "O141": 2.099, "O107": 2.201, "O139": 2.24, "O265": 2.367}, "iao_charge": 1.48, "iao_charge_in_the_clean_stack": 1.6}], "new_bonds_angstrom": {"Zr42–F286": 2.42, "Al157–F286": 1.96, "Al161–F286": 1.95}, "largest_move_of_a_host_atom_angstrom": {"within 5 Å": 0.29, "beyond": 0.12}, "hirshfeld_spins": {"Zr42": 0.39, "Hf49": 0.32}, "hyperfine_couplings_MHz": [{"atom": "F286", "isotope": "F-19", "isotropic": 274.5, "principal_values": [224.6, 226.1, 372.6]}, {"atom": "Hf49", "isotope": "Hf-177", "isotropic": 197.6, "principal_values": [183.0, 194.9, 215.0]}, {"atom": "Zr42", "isotope": "Zr-91", "isotropic": -21.0, "principal_values": [-38.8, -26.7, 2.5]}, {"atom": "O107", "isotope": "O-17", "isotropic": -15.9, "principal_values": [-26.4, -11.4, -10.1]}], "localised_orbitals": [{"eV": 3.96, "spin": "up", "filling": 1.0, "share_on_the_near_atoms": 0.85, "largest_shares": {"Zr42": 0.31, "Hf49": 0.26, "O107": 0.1, "F286": 0.09}}], "included_correction_for_periodic_images_eV": 0.0}, {"charge": "−1", "net_spin_moment_mu_B": 0, "atoms": [{"atom": "F286", "bonds_angstrom": {"Al157": 1.886, "Al161": 1.932, "Zr42": 2.374}, "bond_angles_degrees": [92.7, 95.6, 145.0], "iao_charge": -0.47}], "new_bonds_angstrom": {"Zr42–F286": 2.37, "Al157–F286": 1.89, "Al161–F286": 1.93}, "largest_move_of_a_host_atom_angstrom": {"within 5 Å": 0.28, "beyond": 0.11}, "localised_orbitals": [{"eV": 4.67, "spin": "both", "filling": 1.0, "share_on_the_near_atoms": 0.78, "largest_shares": {"Zr42": 0.35, "Hf49": 0.28, "O107": 0.07, "F286": 0.07}}], "included_correction_for_periodic_images_eV": 0.05}], "higher_forms_with_the_passivant": {"charge 0": {"r²SCAN": [{"eV_higher": 0.84, "net_spin_moment_mu_B": 1, "new_bonds_angstrom": {"Zr42–F286": 2.2, "Hf49–F286": 2.08}}]}, "charge −1": {"HSE06": [{"eV_higher": 0.13, "net_spin_moment_mu_B": 0, "new_bonds_angstrom": {"Zr31–O130": 2.53, "Zr42–F286": 2.41, "Hf46–O94": 2.59, "Hf49–F286": 2.23}}], "r²SCAN": [{"eV_higher": 0.09, "net_spin_moment_mu_B": 0, "new_bonds_angstrom": {"Zr31–O130": 2.54, "Zr42–F286": 2.4, "Hf46–O94": 2.65, "Hf49–F286": 2.23}}, {"eV_higher": 0.14, "net_spin_moment_mu_B": 0, "new_bonds_angstrom": {"Zr42–F286": 2.5, "Hf49–F286": 2.3, "Al161–F286": 2.1}}, {"eV_higher": 0.68, "net_spin_moment_mu_B": 0, "new_bonds_angstrom": {"O146–Al161": 1.96, "Al157–F286": 1.76, "Al161–O265": 1.97, "Al161–F286": 1.79, "Al190–O263": 2.16, "Al202–O271": 1.97}, "broken_bonds_angstrom": {"Hf49–O139": 2.9, "Al161–O271": 3.52}}]}}, "charges_tried_and_not_held_with_the_passivant": {"r²SCAN": {"−2": "an electron lay in the stack's own empty states, wholly or in part", "−3": "an electron lay in the stack's own empty states, wholly or in part"}}, "run_times": ["r²SCAN relaxation in our DFT code, 49 runs (284 to 286 atoms): 88 to 2,935 s each on 16 vCPUs (AMD EPYC, AMD EPYC 9755, Intel Xeon).", "search of the defect's forms with the learned potential PET-MAD, 6 runs (284 to 286 atoms): 178 to 533 s each on 16 vCPUs (AMD EPYC, Intel Xeon).", "r²SCAN single point with a search for lower states in our DFT code, 13 runs (284 to 286 atoms): 257 to 2,066 s each on 16 vCPUs (AMD EPYC, AMD EPYC 9755, Intel Xeon, Intel Xeon 6975P-C).", "r²SCAN rough single points on the proposed forms in our DFT code, 12 runs (284 to 286 atoms): 106 to 480 s each on 16 vCPUs (AMD EPYC, AMD EPYC 9755, Intel Xeon, Intel Xeon 6975P-C).", "relaxations with a learned potential, and not DFT, 21 runs (284 to 286 atoms): 6 to 20 s each on one shared H100.", "HSE06 relaxation in our DFT code, 12 runs (284 to 286 atoms): 541 to 1,989 s each on 16 vCPUs (AMD EPYC, AMD EPYC 9755, Intel Xeon, Intel Xeon 6975P-C).", "HSE06 single point with a search for lower states in our DFT code, 5 runs (284 to 285 atoms): 48 to 193 s each on one H200.", "HSE06 relaxation in our DFT code, 2 runs (284 atoms): 29 to 34 s each on one H200.", "HSE06 single point with a search for lower states in our DFT code (284 atoms): 71 s on one H100.", "HISS single point with a search for lower states in our DFT code, 6 runs (284 to 285 atoms): 72 to 125 s each on one H200.", "TASK single point with a search for lower states in our DFT code, 9 runs (284 to 285 atoms): 287 to 2,420 s each on 16 vCPUs (AMD EPYC, Intel Xeon).", "HSE06 relaxation in our DFT code, 4 runs (285 to 286 atoms): 691 to 1,078 s each on 32 vCPUs (AMD EPYC, AMD EPYC 9755, Intel Xeon).", "HSE06 single point with a search for lower states in our DFT code, 6 runs (285 to 286 atoms): 1,041 to 2,103 s each on 32 vCPUs (AMD EPYC, Intel Xeon).", "HISS single point with a search for lower states in our DFT code, 3 runs (285 atoms): 1,360 to 5,959 s each on 32 vCPUs (AMD EPYC, Intel Xeon).", "r²SCAN relaxation in our DFT code, 2 runs (286 atoms): 14 to 21 s each on one H100."]}